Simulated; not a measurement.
{"material": "amorphous Ge₉Te₇₁S₂₀", "nominal_atomic_percent": {"Ge": 9.0, "S": 20.0, "Te": 71.0}, "how_its_cells_were_made": "A learned potential (a NEP) cooled 6 melts of about 100 atoms (starting temperature 1200 K) at 0.7 K/ps, under 0.3 GPa, and another, PET-MAD, annealed them. VASP, in r²SCAN+rVV10 without spin, then relaxed each glass's atoms and volume at 0 K. The melts were cooled under a load, which was chosen to bring six trial glasses near their measured densities. So fast a quench leaves more disorder than a real glass has, and the composition may really crystallise or unmix.", "caution": "Some of these results are doubtful; see the notes after them.", "cell": "Number 1 of 6. One cell's values scatter about the glass's.", "atoms_in_the_cell": {"Ge": 9, "S": 20, "Te": 71}, "structure": {"method": "A learned potential's quench, last relaxed in r²SCAN+rVV10 by our DFT code.", "cubic_cell_side_angstrom": 15.07, "positions_angstrom": {"Ge": [[11.13, 13.54, 11.72], [9.51, 0.38, 4.85], [10.13, 1.4, 9.94], [14.17, 3.02, 5.65], [6.27, 14.35, 5.0], [8.12, 13.51, 9.8], [10.91, 2.37, 6.53], [7.8, 0.29, 1.93], [0.27, 3.36, 8.36]], "S": [[11.5, 0.31, 5.89], [5.51, 0.33, 6.81], [8.84, 2.37, 5.68], [9.91, 0.59, 2.7], [14.25, 4.39, 10.01], [12.1, 3.8, 5.28], [7.53, 1.95, 0.5], [6.33, 0.93, 3.49], [14.16, 1.68, 7.45], [10.96, 3.05, 8.65], [9.25, 2.43, 11.71], [8.7, 0.3, 8.66], [0.39, 4.65, 6.52], [8.91, 13.7, 11.88], [8.35, 13.65, 5.46], [11.96, 0.28, 10.66], [5.04, 12.64, 4.34], [0.52, 1.84, 12.47], [2.2, 2.67, 9.2], [7.91, 13.23, 1.39]], "Te": [[2.39, 13.23, 12.61], [5.63, 12.21, 1.06], [1.63, 5.28, 11.19], [0.41, 7.66, 11.99], [12.06, 11.5, 10.34], [12.23, 10.5, 13.95], [2.85, 0.76, 1.14], [6.49, 1.1, 13.35], [15.03, 10.56, 14.38], [13.05, 6.74, 12.95], [8.97, 11.3, 8.74], [8.31, 5.58, 10.32], [3.01, 12.65, 5.97], [5.35, 4.09, 12.96], [12.56, 13.32, 8.28], [11.18, 10.76, 5.4], [1.92, 0.18, 8.88], [3.96, 5.85, 6.79], [5.53, 13.24, 10.0], [13.91, 4.47, 14.32], [9.09, 9.99, 12.64], [13.16, 4.89, 1.93], [6.14, 4.13, 6.68], [3.47, 9.67, 6.42], [0.36, 14.83, 11.42], [6.24, 8.0, 1.21], [9.06, 9.46, 1.92], [13.69, 11.62, 6.42], [10.02, 6.38, 6.35], [14.93, 8.14, 8.82], [0.78, 11.12, 11.73], [5.16, 0.81, 10.66], [2.14, 10.32, 2.78], [10.2, 7.47, 0.32], [7.73, 9.76, 5.04], [13.8, 0.13, 2.61], [4.53, 7.03, 9.3], [3.22, 0.53, 6.04], [11.7, 13.2, 14.23], [12.86, 6.28, 8.89], [7.46, 6.97, 5.61], [3.07, 10.45, 0.2], [0.47, 8.67, 5.96], [6.32, 9.68, 12.52], [1.9, 4.32, 0.33], [10.65, 8.39, 8.13], [2.7, 6.91, 0.1], [4.09, 3.25, 1.8], [14.37, 10.85, 2.62], [3.01, 4.44, 4.11], [2.35, 7.36, 3.25], [10.25, 8.0, 11.21], [7.61, 5.53, 13.52], [11.29, 3.38, 12.78], [5.75, 12.24, 13.37], [11.58, 1.47, 14.76], [0.46, 1.97, 3.7], [13.74, 8.13, 2.3], [3.64, 1.01, 13.44], [6.52, 10.67, 7.42], [10.37, 5.13, 1.75], [14.38, 1.05, 15.03], [13.26, 7.44, 4.91], [3.84, 6.57, 12.53], [5.0, 8.42, 3.68], [7.13, 7.96, 9.24], [2.73, 10.1, 9.12], [6.99, 5.34, 1.33], [6.45, 3.69, 9.35], [11.16, 11.32, 2.7], [1.14, 12.31, 8.4]]}}, "density": {"method": "The volume that VASP's r²SCAN+rVV10 gave after the learned potential's quench.", "known_error": "It was about 4% under the measured density in 32 chalcogenide glasses and films.", "g_per_cm3": 5.02}, "thermal_conductivity": {"method": "Calculated by the harmonic theory of Allen and Feldman, in r²SCAN+rVV10 without spin, by our plane-wave PAW DFT code. That relaxed the cell's atoms again at its volume, to 0.003 eV/Å, and found its force constants by perturbation theory, at 300 eV and Γ. They were interpolated to 4×4×4 wavevectors. The long-ranged forces of the Born charges are left out in this cell, where the filled and empty levels at that k-point, which may be a defect's, lie within 0.5 eV, and the levels there are smeared by 0.05 eV. A mode's diffusivity sums its couplings to the others by the heat flux, and we gave that sum's delta function a Gaussian's standard deviation of 0.3 meV, which is four spacings of the lower half of the modes. The modes have Bose–Einstein statistics, and the structure is frozen at every temperature. Anharmonicity, the long free paths of sound waves, any electrons' heat and a film's interfaces are left out.", "known_error": "It usually reads low, and it failed its check on changes. For about 35 chalcogenide glasses and films at room temperature, it gave a median of about 0.75 of the measured value, and 0.6 to 1.15 for eight in ten. Most bulk selenides read about 0.7, as did Ge₂Sb₂Te₅, the best-measured film, while one laboratory's films and two Te-rich glasses mostly read high. It followed the changes among bulk Ge–Ga–Se glasses, but among like tellurides it did worse than assuming none. Other temperatures are unchecked, and many such glasses soften or crystallise below 600 K.", "cautions": ["Some of these results are doubtful; see the notes after them."], "at_300_k_w_per_m_k": 0.137, "along_x_y_and_z_at_300_k_w_per_m_k": [0.147, 0.115, 0.15], "by_temperature_w_per_m_k": {"100 K": 0.129, "150 K": 0.134, "200 K": 0.136, "250 K": 0.137, "300 K": 0.137, "400 K": 0.138, "500 K": 0.138, "600 K": 0.138}, "notes_on_the_results": {"cautions": ["In this cell, some interpolated modes away from Γ are imaginary, and are left out."]}}, "notes_on_the_results": {"caution": ["Some or all of this glass's cells have partly unmixed, into domains about as wide as a cell. So the values can depend on the cell's size, and needn't be a uniform glass's. "]}, "run_times": ["r²SCAN+rVV10 relaxation, perturbation theory and Allen–Feldman sums in our DFT code (100 atoms): 2,913 s on 16 vCPUs (AMD EPYC)."]}